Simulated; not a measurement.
{"material": "Im-3m W(110) on Fd-3m PrMg₂(110)", "family": "joints between two conductors", "design": {"substrate": "PrMg2", "film": "W", "fit": 1}, "method": "One abrupt interface between two stoichiometric slabs in vacuum, at 0 K, with the film strained to the substrate. Indices are on the axes of each space group's standard setting. Each crystal was relaxed beforehand in r²SCAN+rVV10 in VASP. The learned potential PET-MAD ranked its faces and endings, and with D3 chose the arrangement, and but for magnetic metals and some other magnets set the film's thinning and inner displacements and each slab's far face, which DFT holds as they are. r²SCAN+rVV10 in our DFT code (PAW, 480 eV, dipole correction) relaxed up to 6 Å on each side of the interface, and the same atoms of each slab alone, for up to three pairs of endings. The values are those of the pair with the highest work of separation less the cost of its two cuts, which is the potential's less what the bare slabs gain in DFT.", "check_against_measurements": {"summary": "The works were compared with published values for 30 pairs. The 6 pairs of solid elements, whose values rest on estimated surface energies, were 0.27 J/m² off (root mean square), but the 24 of a metal on a carbide, nitride or boride, mostly measured as liquid drops and then raised by 28% (the median by which the solid metals' calculated surface energies exceed their liquids' measured surface tensions), were 1.3 J/m² too high on average, and their differences hardly beat predicting none (1.15 against 1.26 J/m²). The work functions of 41 faces, nearly all of elements, were 0.31 eV off, and 0.11 eV too low on average. Works between other compounds, and the distance, are unchecked. About a fifth of the library was added after this comparison: most of its magnets, ordered alloys and semimetals, every crystal of over 24 atoms, and those with Pr, Nd or a noble gas.", "properties": {"work of separation": {"bar": "missed, with an error in a change of 1.18 J/m², against a bar of 0.45 and 1.44 for predicting no change", "least_change_taken_as_resolved": "1.45 J/m²"}, "contact potential": {"bar": "missed, with an error in a change of 0.41 eV, against a bar of 0.30 and 0.82 for predicting no change", "least_change_taken_as_resolved": "0.45 eV"}}}, "warnings": ["The 4f electrons of Pr are held in the core, as for a trivalent atom, by pslibrary's PAW files with an added f projector that was set by agreement with VASP.", "Nothing tests how far the two crystals would react in time, or whether this interface could be grown. Other faces, endings or oxygen contents can give very different values."], "substrate": {"formula": "PrMg2", "space_group": "Fd-3m", "lattice_lengths_A": [8.689, 8.689, 8.689], "face": "(110)", "cells_in_the_ending": 1, "outer_planes_before_relaxing": "Mg₂, Pr₂Mg₂ at 1.5 Å", "on_the_relaxed_bare_face": "each element's outermost atom lies at a depth of 0.0 Å for Mg and 1.6 Å for Pr", "bare_work_function_eV": 3.65}, "film": {"formula": "W", "space_group": "Im-3m", "lattice_lengths_A": [3.159, 3.159, 3.159], "face": "(110)", "cells_in_the_ending": 1, "outer_planes_before_relaxing": "W, W at 2.2 Å", "note": "The lattice lengths are the unstrained crystal's, and the bare levels the strained film's.", "bare_work_function_eV": 5.12}, "fit": "8 cells of W(110) on 1 of PrMg₂(110), with [001] along [1-10], in 53.4 Å² and 72 atoms; the film is strained by −2.8% and −2.8% in the plane and +2.3% along its normal", "values": {"work_of_separation_J_per_m2": 2.97, "shortest_distance_across_A": 2.71, "contact_potential_eV": 1.47}, "standard_errors": {"work_of_separation_J_per_m2": 0.03, "contact_potential_eV": 0.22, "shortest_distance_across_A": 0.05}, "definitions": {"work_of_separation_J_per_m2": "The energy to part the interface into two relaxed slabs, with the film still strained.", "shortest_distance_across_A": "The shortest distance between an atom of the substrate and one of the film.", "contact_potential_eV": "The film's work function less the substrate's, on the bare faces that join.", "standard_errors": "Rough allowances for tied endings, a field in a slab, charge in r²SCAN's bands or a semimetal's gap on the k-mesh. They aren't statistical, and leave out the method's own error."}, "search": ["the learned potential PET-MAD, with D3's dispersion, relaxed 30 placings of 3 pairs of endings, and has a work of separation of 3.20 J/m² for this one", "PrMg₂ ends, before relaxing and in one cell of its face, in Mg₂, Pr₂Mg₂ at 1.5 Å", "the potential has no spin, and was given La in place of Pr"], "other_endings": ["in the same DFT with PrMg₂ ending in Pr₂Mg₂, Mg₂ at 1.5 Å, which ranks 0.06 J/m² behind: contact potential +1.92 eV and work of separation 2.92 J/m², with a bare work function of 3.20 eV for PrMg₂ and W–Pr nearest across (its joined cell's furthest atom, of Mg, moved 0.97 Å)", "in the same DFT with PrMg₂ ending in Mg, Pr₂Mg₂ at 1.5 Å (the cut goes through a plane of Mg₂, and leaves it partly filled, with Mg), which ranks 0.07 J/m² behind: contact potential +1.54 eV and work of separation 2.91 J/m², with a bare work function of 3.58 eV for PrMg₂ and W–Mg nearest across (its joined cell's furthest atom, of Mg, moved 0.84 Å)", "another pair of endings ties with the first, in this ranking or in the potential's alone, so its values could have come first"], "bonding": "shortest distance across 2.71 Å (W–Mg, the film's atom first); contacts within 1.17 times their covalent radii and 0.7 Å of both atoms' shortest: W–Mg 22.5 per nm² at 2.71–3.19 Å, W–Pr 3.7 per nm² at 3.15–3.16 Å", "structure": {"cell_A": [[6.144, 0.0, 0.0], [0.0, 8.689, 0.0], [0.0, 0.0, 38.4]], "symbols": "Pr Pr Mg Mg Mg Mg Pr Pr Mg Mg Mg Mg Pr Pr Mg Mg Mg Mg Pr Pr Mg Mg Mg Mg W W W W W W W W W W W W W W W W W W W W W W W W W W W W W W W W W W W W W W W W W W W W W W W W", "substrate_atoms": 24, "positions_from_the_learned_potential_A": [[3.08, 6.57, 7.55], [6.14, 4.28, 7.55], [1.54, 1.09, 7.45], [4.6, 1.08, 7.45], [0.0, 7.53, 8.81], [3.07, 3.32, 8.81], [6.14, 2.23, 10.33], [3.07, 8.63, 10.33], [4.61, 5.43, 10.44], [1.54, 5.43, 10.44], [3.07, 3.26, 11.93], [0.0, 7.6, 11.93], [3.07, 6.49, 13.58], [0.0, 4.37, 13.58], [1.54, 1.08, 13.52], [4.61, 1.09, 13.52], [6.14, 7.48, 14.81], [3.07, 3.38, 14.81], [0.0, 2.35, 16.7], [3.06, 8.48, 16.69], [4.61, 5.41, 16.97], [1.53, 5.41, 16.98], [3.07, 3.0, 17.46], [6.14, 7.82, 17.46], [1.54, 1.05, 30.95], [6.14, 1.05, 28.74], [1.53, 1.06, 26.47], [6.14, 1.05, 24.19], [1.53, 1.05, 21.92], [0.0, 1.05, 19.63], [1.54, 5.4, 30.95], [6.14, 5.4, 28.74], [1.53, 5.4, 26.47], [6.14, 5.4, 24.18], [1.53, 5.4, 21.89], [6.14, 5.41, 19.58], [3.08, 3.22, 30.95], [1.53, 3.23, 28.74], [3.07, 3.23, 26.47], [1.53, 3.23, 24.19], [3.07, 3.23, 21.91], [1.51, 3.23, 19.67], [4.61, 1.05, 30.95], [3.07, 1.05, 28.74], [4.6, 1.06, 26.47], [3.07, 1.06, 24.19], [4.61, 1.05, 21.92], [3.08, 1.06, 19.63], [3.08, 7.57, 30.95], [1.53, 7.57, 28.74], [3.07, 7.57, 26.47], [1.53, 7.57, 24.19], [3.07, 7.57, 21.91], [1.56, 7.57, 19.67], [4.61, 5.4, 30.95], [3.07, 5.4, 28.74], [4.6, 5.4, 26.47], [3.07, 5.4, 24.18], [4.61, 5.4, 21.89], [3.07, 5.39, 19.58], [0.0, 3.22, 30.95], [4.61, 3.23, 28.74], [6.14, 3.23, 26.47], [4.6, 3.23, 24.19], [6.14, 3.23, 21.91], [4.64, 3.23, 19.67], [0.0, 7.57, 30.95], [4.61, 7.57, 28.74], [6.14, 7.57, 26.47], [4.6, 7.57, 24.19], [6.14, 7.57, 21.91], [4.58, 7.57, 19.67]], "relaxed_positions_A": [[3.08, 6.57, 7.55], [6.14, 4.28, 7.55], [1.54, 1.09, 7.45], [4.6, 1.08, 7.45], [0.0, 7.53, 8.81], [3.07, 3.32, 8.81], [6.14, 2.23, 10.33], [3.07, 8.63, 10.33], [4.61, 5.43, 10.44], [1.54, 5.43, 10.44], [3.07, 3.26, 11.93], [0.0, 7.6, 11.93], [3.07, 6.46, 13.49], [0.0, 4.4, 13.5], [1.54, 1.09, 13.52], [4.61, 1.08, 13.52], [6.14, 7.48, 14.83], [3.07, 3.38, 14.83], [-0.0, 2.28, 16.76], [3.07, 8.53, 16.76], [4.61, 5.41, 17.03], [1.53, 5.41, 17.03], [3.07, 3.01, 17.48], [6.14, 7.8, 17.48], [1.54, 1.05, 30.98], [6.14, 1.05, 28.77], [1.53, 1.06, 26.5], [6.14, 1.06, 24.22], [1.53, 1.06, 21.95], [-0.0, 1.03, 19.66], [1.54, 5.4, 30.98], [6.14, 5.4, 28.77], [1.53, 5.4, 26.5], [6.14, 5.4, 24.22], [1.53, 5.4, 21.93], [6.14, 5.42, 19.61], [3.08, 3.22, 30.98], [1.54, 3.23, 28.77], [3.07, 3.23, 26.5], [1.53, 3.23, 24.23], [3.07, 3.23, 21.92], [1.5, 3.24, 19.68], [4.62, 1.05, 30.98], [3.07, 1.05, 28.77], [4.61, 1.06, 26.5], [3.07, 1.05, 24.22], [4.61, 1.06, 21.95], [3.07, 1.08, 19.66], [3.08, 7.57, 30.98], [1.54, 7.57, 28.77], [3.07, 7.57, 26.5], [1.53, 7.57, 24.23], [3.07, 7.57, 21.94], [1.56, 7.56, 19.68], [4.62, 5.4, 30.98], [3.07, 5.4, 28.77], [4.61, 5.4, 26.5], [3.07, 5.4, 24.22], [4.61, 5.4, 21.93], [3.07, 5.38, 19.61], [0.01, 3.22, 30.98], [4.61, 3.23, 28.77], [6.14, 3.23, 26.5], [4.6, 3.23, 24.23], [6.14, 3.23, 21.94], [4.64, 3.24, 19.68], [0.01, 7.57, 30.98], [4.61, 7.57, 28.77], [6.14, 7.57, 26.5], [4.61, 7.57, 24.23], [6.14, 7.57, 21.92], [4.58, 7.56, 19.68]], "largest_force_eV_per_A": 0.019}, "run_times": ["structure search with the learned potential PET-MAD and D3 (72 atoms): 108 s on 16 vCPUs (AMD EPYC).", "r²SCAN+rVV10 relaxation of a slab in our DFT code, 7 runs (24 to 72 atoms): 49 to 407 s each on 16 vCPUs (Intel Xeon).", "r²SCAN+rVV10 single point of a slab in our DFT code, 7 runs (24 to 72 atoms): 40 to 247 s each on 16 vCPUs (Intel Xeon)."]}